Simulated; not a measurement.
{"series": "Guests in place of Si at 0.0 and 4.6 Å in C54-TiSi₂(131)", "what_changes": "the guest", "about": "These values are gathered from the members' own records, and the series may have further members that aren't given here. A pair of members is compared in the methods that have both. The methods disagree on it if two put it in opposite orders, each by more than any stated margin, and it's otherwise too close to tell if one is within that margin. Signs are counted likewise. A percentage is null where the mean size is within the margin. Agreement between methods doesn't show that they're right.", "quantities": [{"quantity": "the formation energy at the inner site, in eV", "methods_and_checks": ["Plane-wave PAW DFT in VASP 6.6.1, with its usual datasets at 450 eV. rev-vdW-DF2 made the structures, from the proposals of the learned potential PET-MAD. RPBE, BEEF-vdW and r²SCAN+rVV10 are single points on those, with all lengths scaled to each one's own lattice. The face is an ideal one, in a small cell with no other defect, and energies are electronic unless they say otherwise. The outer site is that element's outermost, and the inner one the deepest that was calculated on the same sublattice, each with its depth under the face's outermost atoms. B, C, N, O, P, S, the halogens, Ga, As, In and Sb are counted from their hydrides less H2, H from H2, Mn from its free atom, and the rest from their solids. Our check against measurements, mostly quoted ones, had only lone atoms in pure metals, with no halogen and only two on a lattice site. It added the interstitials' zero-point energies. For the deepest H's energy against the enthalpy of solution in the bulk, in 14 cases (H), rev-vdW-DF2 was off by a mean 0.11 eV (24% of their mean size), and by 21% in the changes between them, which met our mark. The first figure is 42% in RPBE, 52% in BEEF-vdW and 23% in r²SCAN+rVV10. For the face's state against the deepest, beside the enthalpy of segregation, in 15 cases (C, S, Si and H), rev-vdW-DF2 was off by a mean 0.29 eV (23% of their mean size), and by 56% in the changes between them, which missed our mark. The first figure is 25% in RPBE, 25% in BEEF-vdW and 30% in r²SCAN+rVV10. Those on a lattice site were off by 0.70 eV (50%) and 0.75 eV (79%), against measurements that we had marked beforehand as weak."], "members": [{"member": "H", "note": "At 0.0 Å the guest lies 1.9 Å off the site, at the side of the vacancy, whose own cost these energies include. At 4.6 Å the guest lies 1.1 Å off the site, at the side of the vacancy, whose own cost these energies include. The state at 2.8 Å isn't the lowest that was found. A structure with one of the film's atoms moved by over 1.5 Å lies 0.27 eV lower, in rev-vdW-DF2 on the structures' mesh, and such structures weren't sought for themselves.", "rev-vdW-DF2": 2.15, "RPBE": 2.19, "BEEF-vdW": 2.36, "r²SCAN+rVV10": 2.18}, {"member": "B", "note": "At 0.0 Å the guest lies 1.4 Å off the site, beside or over the vacancy, rather than in it. The state at 0.5 Å has one of the film's atoms 1.5 Å off its site, so its energy includes that rearrangement."}, {"member": "C", "note": "At 0.0 Å the guest lies 0.9 Å off the site, beside or over the vacancy, rather than in it. At 4.6 Å the guest lies 1.6 Å off the site, beside or over the vacancy, rather than in it. The state at 0.5 Å has one of the film's atoms 1.2 Å off its site, so its energy includes that rearrangement.", "rev-vdW-DF2": 4.09, "RPBE": 4.4, "BEEF-vdW": 4.22, "r²SCAN+rVV10": 4.25}, {"member": "N", "note": "At 0.0 Å the guest lies 1.8 Å off the site, beside or over the vacancy, rather than in it. At 4.6 Å the guest lies 1.2 Å off the site, beside or over the vacancy, rather than in it. The state at 0.0 Å isn't the lowest that was found. A structure with one of the film's atoms moved by over 1.5 Å lies 0.18 eV lower, in rev-vdW-DF2 on the structures' mesh, and such structures weren't sought for themselves. The state at 0.5 Å isn't the lowest that was found. A structure with one of the film's atoms moved by over 1.5 Å lies 0.40 eV lower, in rev-vdW-DF2 on the structures' mesh, and such structures weren't sought for themselves.", "rev-vdW-DF2": 2.54, "RPBE": 2.98, "BEEF-vdW": 2.82, "r²SCAN+rVV10": 2.74}, {"member": "O", "note": "At 0.0 Å the guest lies 1.9 Å off the site, beside or over the vacancy, rather than in it. At 4.6 Å the guest lies 1.3 Å off the site, beside or over the vacancy, rather than in it.", "rev-vdW-DF2": 1.7, "RPBE": 2.13, "BEEF-vdW": 1.98, "r²SCAN+rVV10": 1.73}, {"member": "F", "note": "At 0.0 Å the guest lies 2.0 Å off the site, beside or over the vacancy, rather than in it. The state at 0.5 Å isn't the lowest that was found. A structure with the guest over 2.4 Å from the site lies 1.11 eV lower, in rev-vdW-DF2 on the structures' mesh, and such structures weren't sought for themselves.", "rev-vdW-DF2": 1.89, "RPBE": 2.24, "BEEF-vdW": 2.07, "r²SCAN+rVV10": 1.84}, {"member": "Mg", "note": "At 0.0 Å the guest lies 0.8 Å off the site, beside or over the vacancy, rather than in it.", "rev-vdW-DF2": 1.52, "RPBE": 1.54, "BEEF-vdW": 1.59, "r²SCAN+rVV10": 1.6}, {"member": "Al", "rev-vdW-DF2": 0.4, "BEEF-vdW": 0.4}, {"member": "P"}, {"member": "S", "note": "The state at 0.5 Å may be a magnet, as its test with spin gave no usable energy.", "RPBE": 0.3, "BEEF-vdW": -0.03}, {"member": "Cl", "note": "At 0.0 Å the guest lies 2.2 Å off the site, beside or over the vacancy, rather than in it. The state at 0.5 Å isn't the lowest that was found. A structure with the guest over 2.4 Å from the site lies 0.77 eV lower, in rev-vdW-DF2 on the structures' mesh, and such structures weren't sought for themselves.", "rev-vdW-DF2": 1.55, "RPBE": 2.29, "BEEF-vdW": 2.0, "r²SCAN+rVV10": 1.73}, {"member": "Sc", "note": "The state at 0.5 Å has one of the film's atoms 1.2 Å off its site, so its energy includes that rearrangement."}, {"member": "Ti"}, {"member": "Ni", "note": "At 0.0 Å the guest lies 1.2 Å off the site, beside or over the vacancy, rather than in it. The state at 0.5 Å isn't the lowest that was found. A structure with one of the film's atoms moved by over 1.5 Å lies 0.36 eV lower, in rev-vdW-DF2 on the structures' mesh, and such structures weren't sought for themselves.", "rev-vdW-DF2": 1.13, "BEEF-vdW": 1.13, "r²SCAN+rVV10": 1.25}, {"member": "Zn", "rev-vdW-DF2": 1.07, "BEEF-vdW": 1.14}, {"member": "Ge", "note": "The state at 0.5 Å may be a magnet, as its test with spin gave no usable energy."}, {"member": "As"}, {"member": "Br", "note": "At 0.0 Å the guest lies 2.3 Å off the site, beside or over the vacancy, rather than in it. The state at 0.5 Å isn't the lowest that was found. A structure with the guest over 2.4 Å from the site lies 0.64 eV lower, in rev-vdW-DF2 on the structures' mesh, and such structures weren't sought for themselves.", "rev-vdW-DF2": 1.63, "RPBE": 2.4, "BEEF-vdW": 2.15, "r²SCAN+rVV10": 1.88}, {"member": "Nb", "rev-vdW-DF2": 1.44, "RPBE": 1.42, "BEEF-vdW": 1.48, "r²SCAN+rVV10": 1.48}, {"member": "Mo", "rev-vdW-DF2": 1.69, "RPBE": 1.64, "BEEF-vdW": 1.69, "r²SCAN+rVV10": 1.76}, {"member": "Ru", "note": "The state at 0.5 Å has one of the film's atoms 1.5 Å off its site, so its energy includes that rearrangement.", "rev-vdW-DF2": 1.41, "RPBE": 1.31, "BEEF-vdW": 1.38, "r²SCAN+rVV10": 1.44}, {"member": "Rh", "note": "The state at 0.5 Å isn't the lowest that was found. A structure with one of the film's atoms moved by over 1.5 Å lies 0.26 eV lower, in rev-vdW-DF2 on the structures' mesh, and such structures weren't sought for themselves.", "BEEF-vdW": 1.0}, {"member": "Pd", "rev-vdW-DF2": 1.13, "RPBE": 1.1, "BEEF-vdW": 1.28, "r²SCAN+rVV10": 1.26}, {"member": "Ag", "rev-vdW-DF2": 2.22, "RPBE": 2.27, "BEEF-vdW": 2.48, "r²SCAN+rVV10": 2.42}, {"member": "Sn", "rev-vdW-DF2": 1.29, "RPBE": 1.43, "BEEF-vdW": 1.51, "r²SCAN+rVV10": 1.35}, {"member": "Sb"}, {"member": "I", "note": "The state at 0.5 Å isn't the lowest that was found. A structure with the guest over 2.4 Å from the site lies 0.45 eV lower, in rev-vdW-DF2 on the structures' mesh, and such structures weren't sought for themselves.", "rev-vdW-DF2": 2.02, "RPBE": 2.79, "BEEF-vdW": 2.54, "r²SCAN+rVV10": 2.35}, {"member": "Hf", "rev-vdW-DF2": 1.19, "RPBE": 1.25, "BEEF-vdW": 1.28, "r²SCAN+rVV10": 1.26}, {"member": "Ta", "rev-vdW-DF2": 1.53, "RPBE": 1.52, "BEEF-vdW": 1.57, "r²SCAN+rVV10": 1.58}, {"member": "W", "rev-vdW-DF2": 1.99, "RPBE": 1.96, "BEEF-vdW": 2.03, "r²SCAN+rVV10": 2.1}, {"member": "Ir", "note": "The state at 0.0 Å isn't the lowest that was found. A structure with one of the film's atoms moved by over 1.5 Å lies 0.09 eV lower, in rev-vdW-DF2 on the structures' mesh, and such structures weren't sought for themselves. The state at 0.5 Å isn't the lowest that was found. A structure with one of the film's atoms moved by over 1.5 Å lies 0.36 eV lower, in rev-vdW-DF2 on the structures' mesh, and such structures weren't sought for themselves.", "rev-vdW-DF2": 1.0, "RPBE": 0.91, "BEEF-vdW": 1.03, "r²SCAN+rVV10": 1.03}, {"member": "Pt"}]}, {"quantity": "the energy at the outer site over that at the inner, in eV", "methods_and_checks": ["Plane-wave PAW DFT in VASP 6.6.1, with its usual datasets at 450 eV. rev-vdW-DF2 made the structures, from the proposals of the learned potential PET-MAD. RPBE, BEEF-vdW and r²SCAN+rVV10 are single points on those, with all lengths scaled to each one's own lattice. The face is an ideal one, in a small cell with no other defect, and energies are electronic unless they say otherwise. The outer site is that element's outermost, and the inner one the deepest that was calculated on the same sublattice, each with its depth under the face's outermost atoms. B, C, N, O, P, S, the halogens, Ga, As, In and Sb are counted from their hydrides less H2, H from H2, Mn from its free atom, and the rest from their solids. Our check against measurements, mostly quoted ones, had only lone atoms in pure metals, with no halogen and only two on a lattice site. It added the interstitials' zero-point energies. For the deepest H's energy against the enthalpy of solution in the bulk, in 14 cases (H), rev-vdW-DF2 was off by a mean 0.11 eV (24% of their mean size), and by 21% in the changes between them, which met our mark. The first figure is 42% in RPBE, 52% in BEEF-vdW and 23% in r²SCAN+rVV10. For the face's state against the deepest, beside the enthalpy of segregation, in 15 cases (C, S, Si and H), rev-vdW-DF2 was off by a mean 0.29 eV (23% of their mean size), and by 56% in the changes between them, which missed our mark. The first figure is 25% in RPBE, 25% in BEEF-vdW and 30% in r²SCAN+rVV10. Those on a lattice site were off by 0.70 eV (50%) and 0.75 eV (79%), against measurements that we had marked beforehand as weak."], "members": [{"member": "H", "note": "At 0.0 Å the guest lies 1.9 Å off the site, at the side of the vacancy, whose own cost these energies include. At 4.6 Å the guest lies 1.1 Å off the site, at the side of the vacancy, whose own cost these energies include. The state at 2.8 Å isn't the lowest that was found. A structure with one of the film's atoms moved by over 1.5 Å lies 0.27 eV lower, in rev-vdW-DF2 on the structures' mesh, and such structures weren't sought for themselves.", "rev-vdW-DF2": -1.77, "RPBE": -1.8, "BEEF-vdW": -1.99, "r²SCAN+rVV10": -1.91}, {"member": "B", "note": "At 0.0 Å the guest lies 1.4 Å off the site, beside or over the vacancy, rather than in it. The state at 0.5 Å has one of the film's atoms 1.5 Å off its site, so its energy includes that rearrangement.", "BEEF-vdW": -0.86, "r²SCAN+rVV10": -0.9}, {"member": "C", "note": "At 0.0 Å the guest lies 0.9 Å off the site, beside or over the vacancy, rather than in it. At 4.6 Å the guest lies 1.6 Å off the site, beside or over the vacancy, rather than in it. The state at 0.5 Å has one of the film's atoms 1.2 Å off its site, so its energy includes that rearrangement.", "rev-vdW-DF2": -1.3, "RPBE": -1.28, "BEEF-vdW": -1.38, "r²SCAN+rVV10": -1.24}, {"member": "N", "note": "At 0.0 Å the guest lies 1.8 Å off the site, beside or over the vacancy, rather than in it. At 4.6 Å the guest lies 1.2 Å off the site, beside or over the vacancy, rather than in it. The state at 0.0 Å isn't the lowest that was found. A structure with one of the film's atoms moved by over 1.5 Å lies 0.18 eV lower, in rev-vdW-DF2 on the structures' mesh, and such structures weren't sought for themselves. The state at 0.5 Å isn't the lowest that was found. A structure with one of the film's atoms moved by over 1.5 Å lies 0.40 eV lower, in rev-vdW-DF2 on the structures' mesh, and such structures weren't sought for themselves.", "rev-vdW-DF2": -1.79, "RPBE": -1.98, "BEEF-vdW": -2.05, "r²SCAN+rVV10": -1.86}, {"member": "O", "note": "At 0.0 Å the guest lies 1.9 Å off the site, beside or over the vacancy, rather than in it. At 4.6 Å the guest lies 1.3 Å off the site, beside or over the vacancy, rather than in it.", "rev-vdW-DF2": -3.04, "RPBE": -3.21, "BEEF-vdW": -3.3, "r²SCAN+rVV10": -3.13}, {"member": "F", "note": "At 0.0 Å the guest lies 2.0 Å off the site, beside or over the vacancy, rather than in it. The state at 0.5 Å isn't the lowest that was found. A structure with the guest over 2.4 Å from the site lies 1.11 eV lower, in rev-vdW-DF2 on the structures' mesh, and such structures weren't sought for themselves.", "rev-vdW-DF2": -3.44, "RPBE": -3.59, "BEEF-vdW": -3.67, "r²SCAN+rVV10": -3.59}, {"member": "Mg", "note": "At 0.0 Å the guest lies 0.8 Å off the site, beside or over the vacancy, rather than in it.", "rev-vdW-DF2": -0.91, "RPBE": -0.82, "BEEF-vdW": -0.92}, {"member": "Al", "RPBE": -0.07, "BEEF-vdW": -0.09, "r²SCAN+rVV10": -0.08}, {"member": "P", "rev-vdW-DF2": -0.42, "RPBE": -0.48, "BEEF-vdW": -0.5, "r²SCAN+rVV10": -0.47}, {"member": "S", "note": "The state at 0.5 Å may be a magnet, as its test with spin gave no usable energy.", "rev-vdW-DF2": -1.2, "RPBE": -1.33, "BEEF-vdW": -1.37, "r²SCAN+rVV10": -1.3}, {"member": "Cl", "note": "At 0.0 Å the guest lies 2.2 Å off the site, beside or over the vacancy, rather than in it. The state at 0.5 Å isn't the lowest that was found. A structure with the guest over 2.4 Å from the site lies 0.77 eV lower, in rev-vdW-DF2 on the structures' mesh, and such structures weren't sought for themselves.", "rev-vdW-DF2": -3.17, "RPBE": -3.56, "BEEF-vdW": -3.59, "r²SCAN+rVV10": -3.5}, {"member": "Sc", "note": "The state at 0.5 Å has one of the film's atoms 1.2 Å off its site, so its energy includes that rearrangement.", "RPBE": -0.43, "BEEF-vdW": -0.45, "r²SCAN+rVV10": -0.4}, {"member": "Ti", "rev-vdW-DF2": 0.11, "RPBE": 0.08, "BEEF-vdW": 0.07, "r²SCAN+rVV10": 0.14}, {"member": "Ni", "note": "At 0.0 Å the guest lies 1.2 Å off the site, beside or over the vacancy, rather than in it. The state at 0.5 Å isn't the lowest that was found. A structure with one of the film's atoms moved by over 1.5 Å lies 0.36 eV lower, in rev-vdW-DF2 on the structures' mesh, and such structures weren't sought for themselves.", "rev-vdW-DF2": -0.3, "RPBE": -0.36, "r²SCAN+rVV10": -0.42}, {"member": "Zn", "rev-vdW-DF2": -0.51, "RPBE": -0.55, "BEEF-vdW": -0.65, "r²SCAN+rVV10": -0.43}, {"member": "Ge", "note": "The state at 0.5 Å may be a magnet, as its test with spin gave no usable energy.", "rev-vdW-DF2": -0.45, "RPBE": -0.46, "BEEF-vdW": -0.54}, {"member": "As", "rev-vdW-DF2": -0.74, "RPBE": -0.8}, {"member": "Br", "note": "At 0.0 Å the guest lies 2.3 Å off the site, beside or over the vacancy, rather than in it. The state at 0.5 Å isn't the lowest that was found. A structure with the guest over 2.4 Å from the site lies 0.64 eV lower, in rev-vdW-DF2 on the structures' mesh, and such structures weren't sought for themselves.", "rev-vdW-DF2": -3.36, "RPBE": -3.75, "BEEF-vdW": -3.83, "r²SCAN+rVV10": -3.76}, {"member": "Nb", "rev-vdW-DF2": -0.01, "RPBE": -0.06, "BEEF-vdW": -0.07, "r²SCAN+rVV10": -0.03}, {"member": "Mo", "rev-vdW-DF2": 0.02, "RPBE": -0.02, "BEEF-vdW": -0.04, "r²SCAN+rVV10": 0.03}, {"member": "Ru", "note": "The state at 0.5 Å has one of the film's atoms 1.5 Å off its site, so its energy includes that rearrangement.", "rev-vdW-DF2": -0.37, "RPBE": -0.43, "BEEF-vdW": -0.49, "r²SCAN+rVV10": -0.36}, {"member": "Rh", "note": "The state at 0.5 Å isn't the lowest that was found. A structure with one of the film's atoms moved by over 1.5 Å lies 0.26 eV lower, in rev-vdW-DF2 on the structures' mesh, and such structures weren't sought for themselves.", "rev-vdW-DF2": -0.52, "RPBE": -0.61, "BEEF-vdW": -0.69, "r²SCAN+rVV10": -0.54}, {"member": "Pd", "rev-vdW-DF2": -0.8, "RPBE": -0.95, "BEEF-vdW": -1.08}, {"member": "Ag", "rev-vdW-DF2": -1.22, "RPBE": -1.39, "BEEF-vdW": -1.54, "r²SCAN+rVV10": -1.27}, {"member": "Sn", "rev-vdW-DF2": -1.41, "RPBE": -1.45, "BEEF-vdW": -1.58, "r²SCAN+rVV10": -1.44}, {"member": "Sb", "rev-vdW-DF2": -1.51, "RPBE": -1.55, "BEEF-vdW": -1.63, "r²SCAN+rVV10": -1.59}, {"member": "Hf", "rev-vdW-DF2": -0.05, "RPBE": -0.09, "BEEF-vdW": -0.08, "r²SCAN+rVV10": -0.01}, {"member": "Ta", "rev-vdW-DF2": 0.23, "RPBE": 0.18, "BEEF-vdW": 0.21, "r²SCAN+rVV10": 0.24}, {"member": "W", "RPBE": 0.22, "BEEF-vdW": 0.24}, {"member": "Ir", "note": "The state at 0.0 Å isn't the lowest that was found. A structure with one of the film's atoms moved by over 1.5 Å lies 0.09 eV lower, in rev-vdW-DF2 on the structures' mesh, and such structures weren't sought for themselves. The state at 0.5 Å isn't the lowest that was found. A structure with one of the film's atoms moved by over 1.5 Å lies 0.36 eV lower, in rev-vdW-DF2 on the structures' mesh, and such structures weren't sought for themselves.", "rev-vdW-DF2": -0.37, "RPBE": -0.46, "BEEF-vdW": -0.52}, {"member": "Pt", "rev-vdW-DF2": -0.71, "BEEF-vdW": -0.99, "r²SCAN+rVV10": -0.76}]}]}